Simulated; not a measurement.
{"formula": "RhIrPt2", "space_group": "P4mm", "property": "Mössbauer parameters", "of": {"nucleus": "193Ir"}, "method": {"name": "r²SCAN", "program": "dft", "known_error": "These runs use's own PAW data, which differ from the ground state's."}, "notes": ["Spin–orbit coupling is left out, which can move the gradients at and beside Ir and Pt. In our tests it moved some heavy elements' by next to nothing, and Bi's in Bi₂Se₃ by over half."], "structure": {"cell": {"a": 2.737, "c": 7.813}, "sites": [["Rh", "1a", 0, 0, 0], ["Ir", "1b", 0.5, 0.5, 0.2304], ["Pt", "1a", 0, 0, 0.4812], ["Pt", "1b", 0.5, 0.5, 0.7471]], "relaxed_in": "r²SCAN", "starting_structure": "a calculated one from the Alexandria database"}, "values": {"sites": {"Ir": {"isomer_shift_mm_per_s": 0.13, "quadrupole_splitting_mm_per_s": -0.15, "Vzz_1e21_V_per_m2": -0.97, "asymmetry": 0, "Vzz_axis": "along c"}}}, "ground_state": {"method": "r²SCAN", "program": "dft", "energy_above_hull_meV_per_atom": 15, "magnetic_order": "none"}, "notes_on_the_results": {"notes": ["The parameters are for atoms at rest. Velocities are for the γ ray of 73 keV. The splitting has the sign of eQVzz, for the ground level's tabulated quadrupole moment Q of +751 mb (Stone, IAEA, INDC(NDS)-0833, 2021).", "By Löwdin's projections in the DFT code, Ir's d orbitals hold 7.83 electrons, and dxy + dx²−y² − (dxz + dyz)/2 − dz² is −0.02, with z along the axis of Vzz. These counts move charge from anions to cations, so they compare only between sites with like neighbours, and to about 0.03 electron. A positive imbalance makes Vzz more positive, but uneven p orbitals, which aren't counted, often outweigh it.", "The isomer shift is against Ir metal, from the density at the nucleus by a straight line that is fitted to the measured shifts of 7 sites. So few sites make the known error itself unsure, and five of them are complex ions, which we calculated in salts of our own choice."]}, "run_times": {"this_property": ["r²SCAN single point with electric field gradients (4 atoms, 16,820 k-points): 2.6 min on 4 vCPUs (Intel Xeon).", "r²SCAN single point with electric field gradients on a coarser k-mesh as a check (4 atoms, 6,776 k-points): 1.7 min on 4 vCPUs (Intel Xeon).", "r²SCAN single point (4 atoms, 3,468 k-points): 30 s on 4 vCPUs (AMD EPYC).", "Together these used 19 vCPU-minutes."]}}